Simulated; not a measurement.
{"formula": "TaSi2", "space_group": "P6_222", "property": "barrier to an atom's migration", "of": {"atom": "Si", "mechanism": "interstitial", "path": "the easiest"}, "method": {"name": "r²SCAN in a supercell, on paths from nudged elastic bands in the learned potential PET-MAD", "program": "The DFT code, with UPET 0.3.1 and ASE 3.30 for the paths"}, "notes": ["The barrier is the least energy, above the lowest form of one isolated interstitial, at which the hops that were found join into an endless path. The energy to make the interstitial, its binding to other defects, and zero-point motion are left out.", "The supercell has 72 atoms and repeats every 9.6 Å, with the crystal's lattice held. The interstitial is neutral, since the crystal is a metal.", "The potential's own values and the hops' lengths come from structures that the learned potential PET-MAD relaxed and DFT didn't. The potential was trained on r²SCAN.", "The limiting hop is that of DFT's path, and needn't be the one that sets the potential's own barrier.", "Fixed settings of the search for hops, unless a run says otherwise: BFGS relaxes the defect's forms to 0.015 eV/Å or for 150 steps, whichever comes first. A band starts with 5 to 9 images between its ends, and has springs of 1 eV/Å² and the improved tangent. FIRE moves it to 0.3 eV/Å or for 25 steps, and then, with its top image climbing and looser limits for the others, to 0.04 eV/Å or for 80 steps. A band that passes a resting place is split there. A top image that hasn't settled is then moved on its own, by BFGS. A hop is given up if its ends relax to other places, if over 0.12 eV/Å is left on its top image, or if an atom jumps over 2.2 Å between images. In a larger cell BFGS relaxes each form and saddle to 0.01 eV/Å or for 110 steps, with a saddle kept from moving along its band. Any band still running 120 minutes into the search is stopped, and so is any relaxation at 180 minutes.", "Fixed settings of DFT's correction of a hop: it takes up to 10 quasi-Newton steps, which start from the potential's force constants and move no atom over 0.2 Å. They end once the next is predicted to change the energy by under 0.02 eV, or 0.06 after the last that is allowed, and that change is added. A saddle whose first forces reach 0.15 eV/Å (rms) is also tested by a step off it.", "The values leave out spin–orbit coupling."], "caution": "Some of these results are doubtful; see the notes after them.", "structure": {"cell": {"a": 4.78, "c": 6.555}, "sites": [["Ta", "3c", 0.5, 0, 0], ["Si", "6i", 0.1583, 0.3166, 0]], "relaxed_in": "r²SCAN", "starting_structure": "a calculated one from the Materials Project"}, "values": {"barrier_eV": 0.51, "path_crosses_the_crystal": "in all three directions", "hops_calculated_in_DFT": [{"between": "form B and form B", "atoms_move_by_Å": [1.79, 1.78], "saddle_above_the_lowest_form_eV": 0.51}, {"between": "form A and form B", "atoms_move_by_Å": [1.79, 1.7], "saddle_above_the_lowest_form_eV": 0.58}], "energy_above_the_lowest_form_eV": {"form A": 0.0, "form B": 0.4}, "neighbours_of_the_atom_that_moves_farthest": {"at_the_limiting_saddle": "4 Si at 2.21 to 2.36 Å and 5 Ta at 2.49 to 2.92 Å", "nearest_other_atom_there": "Si at 3.43 Å"}, "by_the_learned_potential_alone": {"barrier_without_size_correction_eV": 0.26, "energies_along_the_limiting_hop_without_size_correction_eV": [0.12, 0.24, 0.27, 0.26, 0.26, 0.26, 0.13], "limiting_hop_bows_by_Å": 0.2}}, "ground_state": {"method": "r²SCAN", "program": "dft", "energy_above_hull_meV_per_atom": 0, "magnetic_order": "none"}, "notes_on_the_results": {"notes": ["As the potential relaxes it in this supercell, without DFT, the interstitial can rest in several forms. Form A is at (0.00, 0.00, 0.17), with 4 Si at 2.20 Å and 4 Ta at 2.64 Å. Form B, which is 0.12 eV higher, is at (0.00, 0.50, 0.17), with 4 Si at 2.21 Å and 4 Ta at 2.61 Å.", "The barrier isn't corrected for the strain between the defect and its periodic copies, which is often worth 0.1 eV. The potential's correction, from a cell of 216 atoms (16.2 Å), wasn't applied, since the potential is too far from r²SCAN here.", "On the potential's interstitial and saddle, r²SCAN found forces of 0.15 eV/Å (rms). Relaxing them in r²SCAN moved atoms by up to 0.10 Å. That took 1 step for the interstitial and 1 step for the saddle.", "In the supercell the potential has 0.26 eV for the saddle that limits its own easiest path, and on the same structures, with no atom moved, a second potential, PET-OMat, has 0.37 eV.", "The search follows a limited number of forms and hops, and can miss a lower path. Of 6 candidate hops, 4 were followed to a saddle, and 2 of those proved to be several hops in a row."]}, "run_times": {"this_property": ["The learned potential PET-MAD, relaxations and nudged elastic bands for an interstitial's hops (73 atoms, at least 4 paths, minima and saddles relaxed again with 217 atoms): 5.8 min on 16 vCPUs (AMD EPYC).", "The learned potential PET-MAD, finite-difference Hessian to precondition DFT's steps, 4 runs (73 atoms): 50 to 88 s each on 4 vCPUs, summing to 4.0 min.", "r²SCAN single point, 8 runs (73 atoms, 100 k-points): 3.1 to 8.0 min each on 16 vCPUs, summing to 45 min.", "Together these used 14 vCPU-hours."]}}